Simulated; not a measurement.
{"property": "capture of carriers at a defect's level", "host": "β-Si₃N₄", "formula": "Si3N4", "space_group": "P6_3/m", "defect": "Sb on a site of Si", "symbol": "Sb_Si", "level": "(+1/0)", "series": ["Capture at the levels of Sb_Si in β-Si₃N₄", "Capture at the (+1/0) level of Sb_Si in β-Si₃N₄, alone and with a neighbouring defect", "Capture at the (+1/0) level of defects on a site of Si in β-Si₃N₄", "Capture at the (+1/0) level of Sb on a cation's site, in several hosts"], "method": "Every value is calculated by DFT, and not measured, in our plane-wave PAW DFT code. Each is under its method's name: the screened hybrid HSE06; DD-r²SCAN, which is r²SCAN with a share of 1/ε∞ = 0.248 of unscreened exact exchange; the middle-range hybrid HISS; or plain r²SCAN, whose gap is too narrow. The cell has 168 sites, on r²SCAN's lattice, with one mean-value k-point and smooth cutoffs centred on 480 eV (HSE06 and HISS) and 510 eV (DD-r²SCAN and r²SCAN). Each charge's start came from a search of many sites, shapes and spins in r²SCAN and HSE06. HSE06 relaxed those starts. To find two states that a downhill path joins, one charge's structure is then given the other charge and relaxed. Each method relaxed both states at those spins, and followed each along the line through the minima, with closed shells kept unpolarised. Lower electronic states were searched for at both minima's structures, and not at the other points. The points take a looser SCF tolerance than the default, which moved a test's energy by under 0.2 meV. Where the carrier leaves its orbital on the defect, the difference of the two curves is extended as a straight line. Levels have Kumagai and Oba's correction (Phys. Rev. B 89, 195205), and count from that method's own band edges. The ions beyond the cell are added, as a second vibration that a point charge displaces, to the relaxation energies, Huang–Rhys factors, light, barriers and cross-sections. Cross-sections follow Alkauskas, Yan and Van de Walle (Phys. Rev. B 90, 075202), on each method's anharmonic curves. All take HSE06's electron–phonon coupling with the bands within 26 meV of the edge, uncorrected for the cell's charge, and a point charge's Sommerfeld factor at HSE06's harmonic mean mass. That analysis is by our own code. There is no spin–orbit coupling, dispersion term, vibrational entropy or narrowing of the gap by vibrations.", "lab_check": {"result": "This kind missed most of the marks that were set before it was compared with measurements. Only its levels passed. The figures are HSE06's, mostly for Si, Ge and GaN, and no gate oxide or silicon nitride was checked.", "levels": "Passed in HSE06 and DD-r²SCAN, and missed in the other two. 55 of 57 were found, and missed by 0.13 eV on average (10% of the gap), and by up to 0.67. DD-r²SCAN's missed by 0.13, HISS's by 0.18 and r²SCAN's by 0.28. Differences within a host missed by 0.14 eV, which is 90% of their mean size, though those over 0.2 eV had the right sign in 93% of pairs. The only three in oxides (Ga₂O₃ and ZnO) were all about 0.4 eV too shallow (34 to 71% of their depth). HSE06's gaps of GaN and AlN are 8% too narrow, and the other hybrids' 5 to 16% too wide. Oxides' gaps may be further off.", "relaxation_energies": "Missed. 20 were too large by 0.17 eV on average (53% of the measured mean), as an offset and not a factor, and the other hybrids' were larger still. In GaN about 0.07 eV of that comes from how the measured ones are defined. Changes within a host were good to 28%, and those over 0.1 eV had the right sign in 96% of pairs. Ten phonon energies were 37% too low, largely as they leave out the ions beyond the cell.", "light": "Missed. All 16 energies were too low, by 0.45 eV on average (17%; DD-r²SCAN's missed by 12% and HISS's by 11%) and by up to 1.3 in ZnO, though changes over 0.2 eV within a host all had the right sign. Ten widths in GaN were within 11% on average, but their order was unreliable.", "cross_sections": "Missed badly. 30 of 44 got a value. The 16 that release under three times their relaxation energy were off by a median factor of 10, and by up to 10⁵. The other 14 were off by a median factor of about 6,000, and by up to 10¹⁰ or more, nearly all too low, as were all 7 at attractive centres.", "barriers": "Missed. The cross-sections' own had a value for only 11, which missed by 0.02 eV on average, or as much as their size. Of the 16 classical barriers on the curves, 8 were under 0.1 eV, and the rest were 0.12 to 2.3 eV. So a high barrier or a small cross-section here doesn't show that the real capture is slow."}, "known_error": "A random sample, of 69 levels of 25 defects, was repeated in HSE06 in a cell about twice as large, at one k-point. In gaps over 2 eV the levels moved by 0.3% of the gap on average, the relaxation energies by 1.5% of their mean and the barriers by 5% of theirs. In narrower gaps those were 1.3%, 7% and 27%, the last mostly in a few cases. Cross-sections typically moved under twofold, but at worst by over 10⁵ (in Ge). By the later, fuller set of those repeats, about one in nine distances between the minima, and one in seven Huang–Rhys factors, moved by 10% or more. Searching 26 crossings in all coordinates changed their barriers by about 20% of their mean, and lowered 5 by over 0.1 eV. In a small cell, VASP's HSE06 repeated 172 sums of the two relaxation energies to 0.3% of their mean in the wider gaps, and to 0.5% in the narrower. In one more it ended in another electronic state, and was 55% higher. A barrier that rests on an extended curve is rough. Searching 47 defects again, with three times the random moves, found a state that was over 0.1 eV lower at 5 of their 154 stable charges (3%), all in oxides.", "definitions": "Q is the mass-weighted distance along the straight line from the higher charge's minimum (x = 0) to the lower's (x = 1). A charge's relaxation energy is its energy at the other's structure above its own minimum. Its phonon energy is from the cell's curvature along Q about that minimum, and its Huang–Rhys factor counts the phonons in its relaxation. A barrier on the curves is the least classical energy at which the two states meet, with the carrier at its band's edge. Tunnelling or a crossing off the line can make a real activation energy far lower, and a repulsive centre's field adds to it. Marcus's is (released − λ)²/4λ, for the mean relaxation energy λ, where the two are within twofold. A capture is inverted if it releases more than the final charge's relaxation energy. Light's energies are vertical ones, between the level and that band's edge. They're given where they lie in the gap and both charges keep the carrier on the defect, and don't show that it glows. A width is at half height, for a Gaussian. It takes one vibration along the line for all those in the cell, and so is narrower than they would give wherever soft and stiff ones both take part. A cross-section is for direct capture by many phonons alone, into one final structure, and is the coefficient over √(3kT/m), with the density-of-states mass. It leaves out capture through excited or hydrogen-like states, other vibrations, Auger capture and light, so a real one can be far larger. The carrier is taken to be in its band, though many oxides trap holes by themselves. A host's atom between the sites, with an empty site beside it, has sometimes just swung aside by about 1 Å, with its bonds whole. A small v is a vacancy.", "notes_with_values_in_HSE06_unless_they_name_another_method": ["Some of these results are doubtful; see the notes after them."], "band_gap_eV": {"HSE06": 5.77, "DD-r²SCAN": 6.95, "HISS": 6.62, "r²SCAN": 4.99}, "level_above_valence_band_eV": {"HSE06": 3.41, "DD-r²SCAN": 3.98, "HISS": 4.08, "r²SCAN": 2.69}, "distance_between_the_minima_u½Å": {"HSE06": 2.48, "DD-r²SCAN": 2.48, "HISS": 2.5, "r²SCAN": 2.41}, "longest_move_of_an_atom_Å": {"HSE06": 0.23, "DD-r²SCAN": 0.23, "HISS": 0.22, "r²SCAN": 0.23}, "part_of_each_relaxation_energy_from_ions_beyond_the_cell_eV": 0.21, "states": [{"charge": 1, "net_spin_μB": 0, "structure_in_HSE06": "One Sb lies on a 4-fold site of Si, with 4 N at 1.92 to 1.93 Å.", "relaxation_energy_eV": {"HSE06": 1.3, "DD-r²SCAN": 1.38, "HISS": 1.43, "r²SCAN": 1.24}, "phonon_energy_meV": {"HSE06": 39, "DD-r²SCAN": 41, "HISS": 41, "r²SCAN": 40}, "Huang_Rhys_factor": {"HSE06": 29.0, "DD-r²SCAN": 30.0, "HISS": 31.0, "r²SCAN": 28.0}}, {"charge": 0, "net_spin_μB": 1, "structure_in_HSE06": "One Sb lies on a 4-fold site of Si, with 4 N at 1.99 to 2.03 Å.", "relaxation_energy_eV": {"HSE06": 1.19, "DD-r²SCAN": 1.29, "HISS": 1.34, "r²SCAN": 1.14}, "phonon_energy_meV": {"HSE06": 39, "DD-r²SCAN": 41, "HISS": 42, "r²SCAN": 39}, "Huang_Rhys_factor": {"HSE06": 27.0, "DD-r²SCAN": 28.0, "HISS": 29.0, "r²SCAN": 25.0}}], "electron_capture": {"reaction": "Sb_Si(+1) + e⁻ → Sb_Si(0)", "centre": "attractive", "energy_released_eV": {"HSE06": 2.36, "DD-r²SCAN": 2.97, "HISS": 2.54, "r²SCAN": 2.3}, "barrier_rests_on_an_extended_curve_in": "HSE06 and r²SCAN", "barrier_on_the_curves_eV": {"HSE06": "0.4 to 0.7, by where the extension begins", "DD-r²SCAN": "not found, as the level stops moving", "HISS": "not found, as the level stops moving", "r²SCAN": "0.4 to 0.7, by where the extension begins"}, "Marcus's_barrier_eV": {"HSE06": 0.25, "DD-r²SCAN": 0.5, "HISS": 0.24, "r²SCAN": 0.26}, "emitted_light_eV": {"HSE06": 1.17, "DD-r²SCAN": 1.68, "HISS": 1.2, "r²SCAN": 1.16}, "its_width_at_0_K_eV": {"HSE06": 0.53, "DD-r²SCAN": 0.55, "HISS": 0.55, "r²SCAN": 0.53}, "absorbed_light_that_frees_the_carrier_eV": {"HSE06": 3.66, "DD-r²SCAN": 4.35, "HISS": 3.98, "r²SCAN": 3.53}, "no_cross_section": "The curves give none."}, "hole_capture": {"reaction": "Sb_Si(0) + h⁺ → Sb_Si(+1)", "centre": "neutral", "energy_released_eV": {"HSE06": 3.41, "DD-r²SCAN": 3.98, "HISS": 4.08, "r²SCAN": 2.69}, "Marcus's_barrier_eV": {"HSE06": 0.94, "DD-r²SCAN": 1.31, "HISS": 1.3, "r²SCAN": 0.48}, "emitted_light_eV": {"HSE06": 2.11, "DD-r²SCAN": 2.61, "HISS": 2.65, "r²SCAN": 1.46}, "its_width_at_0_K_eV": {"HSE06": 0.6, "DD-r²SCAN": 0.62, "HISS": 0.63, "r²SCAN": 0.59}, "absorbed_light_that_frees_the_carrier_eV": {"HSE06": 4.6, "DD-r²SCAN": 5.27, "HISS": 5.43, "r²SCAN": 3.83}, "direct_multiphonon_cross_section_at_300_K_cm²": {"HSE06": 4.3e-23, "DD-r²SCAN": "under 1e-24", "HISS": "under 1e-24", "r²SCAN": 1.5e-19}, "in_HSE06": {"coupling_eV_per_u½Å": 0.015, "coupling_taken_at": "Sb_Si(+1)", "Sommerfeld_factor_at_300_K": 1.0, "coefficient_at_300_K_cm³_per_s": 5e-16, "cross_section_cm²": {"150 K": 9.9e-24, "450 K": 2.7e-22}, "its_activation_energy_near_300_K_eV": 0.09}}, "agreement_between_methods": {"the_level_lies": {"in the gap's upper half": "HSE06, DD-r²SCAN, HISS and r²SCAN"}, "the_electron's_capture_is": {"inverted": "HSE06, DD-r²SCAN, HISS and r²SCAN"}, "the_hole's_capture_is": {"inverted": "HSE06, DD-r²SCAN, HISS and r²SCAN"}, "range_of_λ_among_the_hybrids_as_percent_of_its_mean": 11}, "atoms_in_HSE06": {"orbital_that_takes_the_carrier": "By Löwdin's projections at x = 0.5 and one k-point, which can make like atoms differ, it has 41% on Sb1 (mostly s), 17% on N3 (mostly p), 17% on N2 (mostly p) and 7% on N1 (mostly p), and 1% on the half of the atoms that is furthest from the defect.", "bonds_and_near_distances_that_change_most_Å_from_+1_to_0": ["N3–Sb1 1.922 → 2.028", "N2–Sb1 1.922 → 2.027", "N4–Sb1 1.933 → 2.005", "N1–Sb1 1.918 → 1.985", "N3–Si1 1.734 → 1.669", "Si2–N2 1.734 → 1.669"], "columns": "atom | place at x = 0, in Å from the defect's middle | move to x = 1, in Å | moments at x = 0 and 1, in μB | Bader charges likewise", "nearest_atoms": ["Sb1 | 0.00 0.00 0.00 | 0.04 0.15 0.00 | 0.00 0.32 | 2.64 2.15", "N1 | 1.48 -1.22 0.00 | 0.00 0.00 0.00 | 0.00 0.06 | -2.08 -2.13", "N2 | -0.11 1.01 -1.63 | -0.14 0.02 -0.17 | 0.00 0.19 | -2.07 -2.14", "N3 | -0.11 1.01 1.63 | -0.15 0.02 0.17 | 0.00 0.19 | -2.07 -2.14", "N4 | -1.56 -1.14 0.00 | 0.06 0.02 0.00 | 0.00 0.01 | -2.12 -2.16", "Si1 | -0.07 -0.05 3.00 | -0.03 -0.01 0.05 | 0.00 0.02 | 3.19 3.20", "Si2 | -0.08 -0.05 -3.00 | -0.03 -0.01 -0.05 | 0.00 0.02 | 3.19 3.20"]}, "curves_in_HSE06": {"columns": "x | Q in u½Å | the cell's energy in eV above its own minimum, of Sb_Si(+1) | of Sb_Si(0). Brackets mark a point that the curve leaves out, as one charge's electrons are changing their state there or before it, and a dash one that wasn't obtained.", "points": ["-1.51 | -3.74 | 2.595 | –", "-1.10 | -2.73 | 1.397 | (3.174)", "-0.72 | -1.79 | 0.600 | (2.269)", "-0.35 | -0.87 | 0.142 | 1.574", "0.00 | 0.00 | 0.000 | 0.982", "0.25 | 0.62 | 0.071 | 0.592", "0.50 | 1.24 | 0.282 | 0.275", "0.75 | 1.86 | 0.627 | 0.071", "1.00 | 2.48 | 1.098 | 0.000", "1.35 | 3.36 | 1.959 | 0.144", "1.72 | 4.28 | 3.070 | 0.595", "2.12 | 5.25 | 4.441 | 1.386", "2.55 | 6.32 | 6.102 | 2.578"]}, "host_crystal": {"primitive_cell_Å": ["0.0000 0.0000 -2.9061", "3.8027 -6.5865 0.0000", "-7.6055 0.0000 0.0000"], "supercell_matrix": [[0, 2, 1], [0, 1, -1], [-4, -1, 0]], "nearest_image_Å": 13.2, "means_over_directions_in_r²SCAN": {"optical_permittivity": 4.02, "static_permittivity": 7.75, "mean_longitudinal_optical_phonon_meV": 130}, "masses_of_one_band_and_valley_in_HSE06": {"electron": {"density_of_states": 0.71, "harmonic_mean": 0.47}, "hole": {"density_of_states": 1.0, "harmonic_mean": 0.96}}}, "notes_on_the_results": {"notes_with_values_in_HSE06_unless_they_name_another_method": ["Sb_Si(0) is never the lowest charge (a negative U), by at least 0.51 eV: +1 and -1 are equal at 2.90 eV from the valence band's edge.", "In DD-r²SCAN and HISS the level stops moving along the line before it reaches the conduction band. An excited state, which an extended curve may follow, or other motions could still take it there, so this doesn't show that electrons are captured slowly."]}, "run_times": ["HSE06 relaxation and search for lower electronic states in our DFT code, 3 runs (168 atoms): 17 to 19 s each on one H200.", "HSE06 in our DFT code: both charges' relaxations, the points of both curves, and the searches for lower electronic states (168 atoms): 121 s on one H200.", "HSE06 relaxation of the perfect supercell, and band edges in the primitive cell, in our DFT code (168 atoms): 27 s on one H200.", "HSE06 electron–phonon couplings with the band edges in our DFT code (168 atoms): 87 s on one H200.", "DD-r²SCAN in our DFT code: both charges' relaxations, the points of both curves, and the searches for lower electronic states (168 atoms): 163 s on one H200.", "DD-r²SCAN relaxation of the perfect supercell, and band edges in the primitive cell, in our DFT code (168 atoms): 17 s on one H200.", "HISS in our DFT code: both charges' relaxations, the points of both curves, and the searches for lower electronic states (168 atoms): 145 s on one H200.", "HISS relaxation of the perfect supercell, and band edges in the primitive cell, in our DFT code (168 atoms): 37 s on one H200.", "r²SCAN in our DFT code: both charges' relaxations, the points of both curves, and the searches for lower electronic states (168 atoms): 320 s on 32 vCPUs (AMD EPYC).", "r²SCAN relaxation of the perfect supercell, and band edges in the primitive cell, in our DFT code (168 atoms): 12 s on 32 vCPUs (AMD EPYC)."]}